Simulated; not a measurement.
{"subject": "Segregation of P in place of Si to the coincidence interface of Pnma NiSi(010) with Ta-terminated WC-type TaN(0001)", "series": ["Guests in place of Si at the coincidence interface of Pnma NiSi(010) with Ta-terminated WC-type TaN(0001), in which the guest changes", "P in place of Si at the interfaces of NiSi (MnP type), in which the other material or the faces that meet changes"], "method": "Plane-wave PAW r²SCAN, at a cutoff of 510 eV, with no spin–orbit coupling, zero-point energy or entropy. The periodic cell has 277 sites and one guest for every 1.42 nm² of the interface, 7.6 Å from its images. Its size is fixed, and its second interface, whose atoms are held, is 12.4 Å away across the NiSi. The learned potential PET-MAD proposed forms at the interface from 98 starts. r²SCAN relaxed 11 of those forms, mostly the likeliest to be lowest. The perfect crystal, in a cell of 96 sites, was searched likewise. Throughout, the perfect crystal included, the guest replaces one Si atom. It may prefer another sort of site, which isn't compared here. A guest beside a vacancy wasn't tried, and a large one may lie lower there. Nor was it tried on the sites of the TaN or inside that, where it may lie lower. Relaxations ran to 0.015 eV/Å, looser than the program's default, on 3 k-points with a Gaussian smearing of 0.25 eV. Each energy is a single point on 19 k-points, at a smearing of 0.15 eV, with a search for lower electronic states, extrapolated to no smearing. In those the program solves a few k-points and interpolates to the rest, which isn't its default, and the search's trials take a coarser mesh. The other cells' meshes are about as dense. The other methods are such single points on r²SCAN's lowest structures, scaled to their own volume of NiSi: PBEsol (480 eV, lengths × 0.9978) and RPBE (480 eV, lengths × 1.0162). Neighbours are an element's atoms up to 1.25 times as far as its nearest. A segregation energy is a form's energy less that of the guest's lowest form in the perfect crystal, so a negative one means that the interface binds it. Whether the guest would dissolve or precipitate isn't tested.", "known_errors": "In our tests on 6 cases at interfaces, twice the area moved the lowest segregation energy by 0.04 eV on average (8% of the mean size, and at most 0.11 eV), and the change in the work of separation by 0.07 eV on average (8% of the mean size, and at most 0.18 eV). Harder searches on other potentials found a form over 0.05 eV lower, in the bulk or at the interface, in none of 20 random cases, and on the faces in 4 of 20. None of those tests had a compound wire or SiO2. ", "lab_check": "Too few measurements could be compared to pass or fail our segregation energies at interfaces. Against the only one, a loosely measured enthalpy at Al's interface with Al₂O₃, r²SCAN bound the guest too weakly, by 57% of the measured size.", "clean_interface": {"method": "r²SCAN", "surface_cells_of_wire_and_partner": [5, 19], "angle_between_their_shortest_lattice_vectors_deg": 7.4, "wire_strain_percent": 0, "partner_principal_strains_percent": [3.5, -3.0], "wire_thickness_A": 12.4, "partner_thickness_A": 10.9, "wire_atoms_in_a_full_layer": 20, "wire_atoms_added_at_the_interface": 4, "wires_outer_layers": [{"atoms": 24, "spacing_from_the_partners_first_layer_A": 2.2}], "pairs_across_the_interface": {"Ni-N": {"shortest_A": 3.49}, "Ni-Ta": {"shortest_A": 2.49, "within_3.53_A": {"pairs_per_nm2": 27.4, "mean_A": 2.88}}, "Si-N": {"shortest_A": 3.63}, "Si-Ta": {"shortest_A": 2.53, "within_3.37_A": {"pairs_per_nm2": 25.3, "mean_A": 2.79}}}, "work_of_separation_J_m2": 4.55, "parted_face": "The faces keep the interface's own arrangement or number of atoms, so they aren't both perfect.", "work_of_adhesion_against_a_perfect_face_J_m2": 4.51, "work_of_parting_one_layer_within_the_wire_J_m2": 3.08, "found_by": "learned potentials' searches over translations and the number of the wire's formula units, with the lowest forms relaxed in r²SCAN. The orientation and termination were chosen, and the interface was kept sharp.", "antisites": "The clean interface already has Si near a site of the crystal's Ni (1.1 Å from the plane). Sites here are named by their atoms in the clean cell. So a guest or vacancy in such an atom's place is really on the other sublattice, and its binding includes that antisite's removal, while the other element in its place restores the crystal's order."}, "in_the_perfect_crystal": [{"form": "in place of Si", "r²SCAN": {"site_without_the_guest": {"neighbours": "6 Ni at a mean 2.34 Å and 4 Si at a mean 2.91 Å", "Voronoi_volume_A3": 12.3}, "guest_to_neighbours_A": {"Ni": [2.2, 2.27, 2.27, 2.31, 2.36, 2.36], "Si": [2.67, 2.67, 3.19, 3.23, 3.31, 3.31]}, "guest_Voronoi_volume_A3": 12.0, "largest_move_of_the_host_A": 0.07, "guest_Bader_charge_e": -0.34}}], "at_the_interface": [{"form": "in place of Si, 1.0 Å from the plane", "such_places_per_nm2": 0.7, "r²SCAN": {"site_without_the_guest": {"neighbours": "5 Ni at a mean 2.36 Å, 3 Ta at a mean 2.74 Å and 2 Si at a mean 2.77 Å", "Voronoi_volume_A3": 12.6}, "guest_to_neighbours_A": {"Ni": [2.17, 2.19, 2.23, 2.71], "Ta": [2.51, 2.63, 2.67], "Si": [2.82, 3.05, 3.43, 3.46]}, "guest_Voronoi_volume_A3": 12.5, "largest_move_of_the_host_A": 0.1, "guest_Bader_charge_e": -0.79, "segregation_energy_eV": -0.41}}, {"form": "in place of Si, 1.1 Å from the plane", "such_places_per_nm2": 0.7, "r²SCAN": {"site_without_the_guest": {"neighbours": "5 Ni at a mean 2.37 Å, 3 Ta at a mean 2.84 Å and 5 Si at a mean 3.14 Å", "Voronoi_volume_A3": 12.9}, "guest_to_neighbours_A": {"Ni": [2.13, 2.22, 2.28, 2.36], "Ta": [2.47, 2.77, 2.83]}, "guest_Voronoi_volume_A3": 12.7, "largest_move_of_the_host_A": 0.21, "guest_Bader_charge_e": -0.74, "segregation_energy_eV": -0.38}}, {"form": "in place of Si, 2.8 Å from the plane", "such_places_per_nm2": 0.7, "r²SCAN": {"site_without_the_guest": {"neighbours": "6 Ni at a mean 2.32 Å and 9 Si at a mean 3.16 Å", "Voronoi_volume_A3": 12.5}, "guest_to_neighbours_A": {"Ni": [2.18, 2.21, 2.25, 2.26, 2.32, 2.37], "Si": [2.77, 2.95, 3.16, 3.2, 3.31, 3.31, 3.32, 3.35, 3.38]}, "guest_Voronoi_volume_A3": 12.0, "largest_move_of_the_host_A": 0.09, "guest_Bader_charge_e": -0.27, "segregation_energy_eV": -0.29}}, {"form": "in place of Si, 1.0 Å from the plane", "such_places_per_nm2": 0.7, "r²SCAN": {"site_without_the_guest": {"neighbours": "5 Ni at a mean 2.39 Å, 3 Ta at a mean 2.71 Å and 4 Si at a mean 3.05 Å", "Voronoi_volume_A3": 12.8}, "guest_to_neighbours_A": {"Ni": [2.23, 2.23, 2.25, 2.59, 2.69], "Ta": [2.47, 2.67, 2.79], "Si": [3.02, 3.05, 3.24, 3.26, 3.65]}, "guest_Voronoi_volume_A3": 12.6, "largest_move_of_the_host_A": 0.1, "guest_Bader_charge_e": -0.74, "segregation_energy_eV": -0.28}}, {"form": "in place of Si, 1.1 Å from the plane (the tightest site)", "such_places_per_nm2": 0.7, "r²SCAN": {"site_without_the_guest": {"neighbours": "6 Ni at a mean 2.33 Å, 3 Ta at a mean 2.76 Å and 6 Si at a mean 3.35 Å", "Voronoi_volume_A3": 11.7}, "guest_to_neighbours_A": {"Ni": [2.12, 2.12, 2.16, 2.41, 2.52, 2.63], "Ta": [2.61, 2.66, 2.79]}, "guest_Voronoi_volume_A3": 11.4, "largest_move_of_the_host_A": 0.1, "guest_Bader_charge_e": -0.66, "segregation_energy_eV": -0.28}}, {"form": "in place of Si, 3.0 Å from the plane", "such_places_per_nm2": 0.7, "r²SCAN": {"site_without_the_guest": {"neighbours": "5 Ni at a mean 2.32 Å and 2 Si at a mean 2.48 Å", "Voronoi_volume_A3": 12.9}, "guest_to_neighbours_A": {"Ni": [2.24, 2.25, 2.26, 2.31, 2.38], "Si": [2.36, 2.61]}, "guest_Voronoi_volume_A3": 12.6, "largest_move_of_the_host_A": 0.08, "guest_Bader_charge_e": -0.58, "segregation_energy_eV": -0.25}}, {"form": "in place of Si, 1.2 Å from the plane (the roomiest site)", "such_places_per_nm2": 0.7, "r²SCAN": {"site_without_the_guest": {"neighbours": "4 Ni at a mean 2.46 Å, 4 Si at a mean 2.75 Å and 3 Ta at a mean 2.80 Å", "Voronoi_volume_A3": 13.9}, "guest_to_neighbours_A": {"Ni": [2.34, 2.36, 2.53, 2.84], "Si": [2.52, 2.65, 2.97, 3.12], "Ta": [2.57, 2.73, 2.75]}, "guest_Voronoi_volume_A3": 13.8, "largest_move_of_the_host_A": 0.15, "guest_Bader_charge_e": -0.89, "segregation_energy_eV": -0.01}}], "lowest_form": {"segregation_energy_eV": {"r²SCAN": -0.41, "PBEsol": -0.38, "RPBE": -0.38}, "agreement": "The methods agree on the sign. In r²SCAN, PBEsol and RPBE the interface binds the guest. They span 0.03 eV, or 7% of the largest."}, "cohesion": {"method": "The cell is parted between its two materials by 13 Å of vacuum, with a dipole correction, and relaxed. The change in the work of separation is the guest's energy on the faces less that in its lowest form at the interface (Rice and Wang's measure), so a positive one strengthens it and a negative one embrittles it. This is ideal brittle parting, with no plasticity, and it matters only as far as the guest gathers there. r²SCAN relaxed 7 forms on the faces, all but one from the potential. The two materials stay joined at the cell's second interface.", "lab_check": "This sort missed its lab check, of the sign of a guest's effect on adhesion. With the guest in the lowest form that counted on either face, r²SCAN (in some cases r²SCAN+rVV10) had the right sign in 12 of 13 cases where it lowers a measured adhesion, and in 6 of 11 where it raises one (3 of 11 before we found values on oxides' faces unsound, and stopped counting them). With the guest kept on the wire's face those were 9 of 13 and 9 of 11. Most of the measurements are loose, and a bare face can be far more reactive than a real one.", "doubts": ["Some of these results are doubtful; see the notes after them."], "with_the_guest_on_the_face_of_the_wire": {"form": "in place of Si, 0.7 Å beyond the outermost plane of the face of NiSi", "r²SCAN": {"site_without_the_guest": {"neighbours": "6 Ni at a mean 2.30 Å and 4 Si at a mean 3.20 Å"}, "guest_off_that_site_A": 1.06, "guest_to_neighbours_A": {"Ni": [2.12, 2.15, 2.17, 2.25]}, "largest_move_of_the_host_A": 0.52, "guest_Bader_charge_e": -0.32, "change_in_work_function_eV": 0.06, "segregation_energy_eV": -1.09}, "change_in_work_of_separation_eV_per_guest": {"r²SCAN": -0.68, "PBEsol": -0.55, "RPBE": -0.66}}, "with_the_guest_on_the_face_of_the_other_material": {"form": "1.8 Å beyond the outermost plane of the face of TaN, with one Si site left empty on the other face", "r²SCAN": {"site_without_the_guest": {"neighbours": "4 Ni at a mean 2.44 Å and 4 Si at a mean 2.75 Å"}, "guest_to_neighbours_A": {"Ta": [2.45, 2.47, 2.56], "N": [3.25]}, "largest_move_of_the_host_A": 0.44, "guest_Bader_charge_e": -1.08, "change_in_work_function_eV": 0.1}}, "notes_on_the_results": {"doubts": ["In r²SCAN, on the faces, the cell without the guest is magnetic, which may be an artefact.", "The clean NiSi parts more easily within itself, so this isn't where the joint would break, and its own atoms may also gain by staying on the other face."]}}, "structure": {"about": "The lowest form at the interface, relaxed in r²SCAN, in Å, from the guest outwards. The interface is normal to z.", "cell": [[5.11, 5.57, 0.0], [-15.33, 11.14, 0.0], [-0.8, 1.39, 23.283]], "atoms": "P 0.00 0.00 0.00; Ni -0.51 -2.10 -0.05; Ni 0.76 2.00 -0.43; Ni -1.70 1.42 -0.28; Ta 1.39 -0.72 1.96; Ta -0.43 1.65 2.00; Ta -1.58 -0.89 1.96; Ni -1.73 -0.77 -1.94; Ni 1.09 -1.50 -2.03; Si 1.84 0.71 -2.01; Si 2.74 -1.33 -0.15; Si -0.92 2.64 -1.99; N -0.19 0.00 3.43; Si -2.74 -2.10 -0.22; Si -0.08 -0.20 -3.56; Ni -3.57 -0.08 -0.04; Ni 3.42 1.22 -0.39; Si -0.67 -2.99 -2.09; Ni 1.61 -3.34 -0.22; Ta 2.51 1.95 1.97; Ta 0.30 -3.41 1.96; Si -3.46 0.83 -2.04; Ta -3.39 1.44 1.97; Ni 0.78 2.02 -3.58; Ni 3.64 -0.72 -2.11; Ni -1.81 1.31 -3.64; N 2.76 0.28 3.42; N 0.93 2.63 3.45; Si -3.14 3.17 -0.30; N 1.69 -2.38 3.38; N -1.26 -2.63 3.41; N -2.02 2.36 3.44; N -3.14 -0.27 3.42; Ta 4.31 -0.40 1.95; Si -2.65 -2.03 -3.57; Ta 3.31 -3.06 1.90; Si 2.60 -2.00 -3.71; Ni -4.34 -1.43 -1.99; Ta -2.21 4.04 1.98; Ta -4.46 -1.30 1.97; Ta 1.44 -0.70 4.84; Ta -0.43 1.66 4.87; Ta -1.52 -0.98 4.85; Ni 3.41 1.36 -3.69; Ni 0.90 -3.51 -3.77; Ni 4.93 -2.00 -0.15; Ni -4.99 1.92 -0.29; Si 2.02 -4.63 -2.06; Si 5.48 0.26 -0.30; Ni -1.85 4.73 -2.12; Ni 0.90 -1.40 -5.30; Ni -1.70 -0.75 -5.26; Si 1.75 0.78 -5.28; Ta 2.52 1.95 4.86; Si -2.75 3.52 -3.75; Ni 3.80 -4.42 -0.39; Si -5.83 -0.35 -0.19; Si 4.55 -2.98 -2.20; Ta 0.36 -3.34 4.83; Si -0.84 2.62 -5.27; Ta -3.38 1.38 4.85; Ni -4.43 2.04 -3.71; N 4.67 -2.07 3.39; Si -0.79 -2.90 -5.34; N -0.92 5.00 3.44; Ni -3.11 5.45 -0.10; N -0.16 -0.01 6.31; Ta 2.23 -5.65 1.84; Si -3.42 0.74 -5.31; N -4.97 2.08 3.40; Ni -4.40 4.15 -2.02; Si 5.16 -0.10 -3.83; Ni 3.47 -0.71 -5.39; Si -5.33 -0.16 -3.64; Ta 0.65 4.31 4.86; Ta 4.40 -0.40 4.83; Ta 3.32 -3.04 4.80; Ni 6.15 -1.22 -2.15; Ni 3.45 -4.18 -3.87; Ta -5.20 3.76 1.86; N 5.74 0.56 3.39; Ta -2.30 4.02 4.85; Ta -6.32 1.12 1.98; N 3.60 -4.69 3.35; N 2.79 0.28 6.29; N 0.92 2.64 6.31; Ni -4.27 -1.43 -5.23; N 1.72 -2.35 6.27; Si -0.08 -0.12 -6.92; N -1.24 -2.64 6.30; N -3.89 4.71 3.38; N -2.04 2.36 6.30; N -3.11 -0.29 6.30; Si -6.15 2.68 -2.18; Ta 6.27 -2.72 1.99; Ni 0.76 2.06 -6.91; Si 6.02 -4.06 -0.21; Ni -1.79 1.33 -6.93; Ni -1.72 4.80 -5.42; Si 1.80 -4.78 -5.47; Ni 3.52 -6.33 -2.23; Si -3.42 6.42 -2.19; Si -7.31 2.12 -0.16; Si 4.35 -2.91 -5.57; Si 2.47 -1.96 -7.02; Si -2.69 -1.99 -6.93; Ta 5.19 -5.35 1.93; Si -5.44 5.45 -0.29; Si 7.49 -1.91 -0.34; Ta 2.25 -5.67 4.79; Ni 3.31 1.41 -6.99; Ta 1.45 -0.70 7.73; Ni 0.79 -3.47 -7.05; Ta -4.18 6.43 1.96; Ta -0.43 1.66 7.76; Ta -1.51 -0.98 7.76; Ni 5.95 -3.51 -3.99; Ta -5.26 3.73 4.80; Ta -6.33 1.09 4.83; N 4.68 -2.05 6.26; N -0.96 4.99 6.29; Ni -4.27 4.15 -5.47; Ni -6.97 1.38 -3.86; Si 4.77 -6.61 -0.31; N -4.99 2.07 6.27; Ni 6.02 -1.40 -5.56; Si -2.66 3.50 -7.07; Ta 2.53 1.94 7.75; Ta 6.29 -2.74 4.82; Ta 0.38 -3.33 7.72; Si -5.19 5.42 -3.84; Ni -4.33 2.01 -7.03; Si -5.96 2.65 -5.49; N 5.75 0.58 6.27; N 7.64 -1.75 3.37; Ta -3.39 1.38 7.73; N 3.60 -4.70 6.24; N 6.57 -4.40 3.39; Si 5.06 -5.76 -3.93; Si 6.83 -4.74 -2.36; Ni -6.82 4.89 -2.27; Si -5.17 -0.20 -6.99; Si 5.03 -0.06 -7.10; Ni 0.86 -1.35 -8.58; Ni -1.67 -0.75 -8.54; Si 7.59 -1.96 -3.88; N -3.92 4.70 6.26; N -7.93 1.77 3.41; N -6.85 4.41 3.36; Ta 0.65 4.30 7.74; Ni -4.49 7.66 -0.45; Ta 5.21 -5.38 4.80; Si 1.65 0.91 -8.69; Ta 4.42 -0.40 7.73; Ta 3.34 -3.03 7.68; Ni 3.32 -4.18 -7.19; Ta -4.19 6.36 4.82; Ta -2.31 4.02 7.74; Si -0.83 2.47 -8.67; Si -3.39 6.35 -5.57; Ni 3.46 -6.32 -5.59; Ta -8.24 3.43 1.92; Si -0.84 -2.90 -8.64; N -0.19 0.00 9.20; Si -7.97 4.68 -0.32; Si -3.33 0.74 -8.62; Ni 8.31 -4.14 -0.64; Ni 3.37 -0.58 -8.66; Si -7.80 3.60 -3.92; Ni 6.01 -6.98 -2.21; N 5.47 -7.04 3.35; Ta -7.18 6.05 1.89; N 1.76 -2.38 9.11; N 2.82 0.27 9.16; N 0.93 2.63 9.18; Ni -4.36 7.63 -3.92; N -1.23 -2.66 9.19; N -3.12 -0.28 9.17; N -2.05 2.36 9.18; Ta 9.22 -2.44 1.83; N -5.80 7.03 3.36; Ni -4.23 -1.45 -8.67; Ta 2.27 -5.67 7.69; Ni -1.60 4.72 -8.60; Ni -6.83 1.36 -7.17; N 7.64 -1.75 6.24; Ni -6.80 4.83 -5.59; Ta -6.35 1.09 7.70; Ta -5.27 3.73 7.70; Ni 5.87 -3.54 -7.35; N 6.57 -4.40 6.24; Si 6.85 -4.80 -5.67; Si 9.41 -2.97 -2.25; Ta -8.22 3.43 4.80; Si 4.13 -2.83 -8.85; Si 1.66 -4.70 -8.87; Ni 8.46 -4.18 -3.98; N -7.95 1.77 6.25; N -6.88 4.41 6.24; Ta 6.30 -2.73 7.69; Si -5.16 5.42 -7.23; N -0.96 5.00 9.15; N 4.72 -2.04 9.12; Si -0.29 -0.86 -10.45; Ta -7.15 6.06 4.79; Ni -1.69 1.10 -10.38; Si 5.01 -5.73 -7.35; Ni -4.14 4.14 -8.83; N -4.98 2.08 9.12; Ni 0.68 2.12 -10.38; Si 7.56 -2.04 -7.26; Ta 1.43 -0.75 10.57; Ta 9.25 -2.44 4.78; Ni 5.85 -1.33 -8.86; Si 2.36 -1.59 -10.33; Ta 5.22 -5.37 7.69; Ni 5.99 -6.98 -5.66; Ta -0.51 1.71 10.66; Ta -1.56 -0.97 10.67; N 5.78 0.57 9.15; Ta -4.20 6.36 7.71; N 3.65 -4.68 9.10; Si -5.62 2.41 -8.99; N 5.49 -7.03 6.23; Si -2.70 -1.71 -10.44; Ni 0.64 -3.28 -10.40; Ni 3.19 1.60 -10.33; N -3.93 4.71 9.16; N -5.80 7.04 6.24; Ta 2.48 1.87 10.65; Ta 0.40 -3.31 10.62; Si -7.70 3.55 -7.30; Ta -3.44 1.40 10.61; Si -3.22 6.27 -8.88; Si -3.18 2.89 -10.51; Si -0.50 4.24 -10.54; Si 9.43 -2.93 -5.65; Ni 3.29 -6.33 -8.91; Ta 3.38 -3.01 10.52; Ta 0.64 4.30 10.61; Ni -4.19 0.73 -10.67; Ta 4.48 -0.36 10.67; Si 4.90 0.07 -10.49; Ta -2.30 4.03 10.66; Ni 3.05 -3.90 -10.55; Ta -8.23 3.43 7.67; Ni 8.47 -4.22 -7.30; N 7.64 -1.76 9.12; N 6.55 -4.39 9.11; Ni -9.38 2.05 -7.31; Ta -7.15 6.06 7.69; Ni -6.70 4.77 -8.94; Ta 2.33 -5.66 10.56; N -7.97 1.78 9.10; N -6.90 4.41 9.10; Ta 9.25 -2.44 7.68; Si 6.89 -4.82 -9.05; Ta -6.39 1.15 10.52; Ni 5.57 -3.57 -10.47; Ta -5.33 3.74 10.56; Ni -6.68 1.08 -10.50; Ta 6.28 -2.73 10.58; N 5.48 -7.04 9.10; N -5.79 7.03 9.12; Si -5.09 5.43 -10.56; Ni 6.05 -6.97 -9.06; Si 4.72 -5.74 -10.62; Si 7.26 -2.13 -10.52; Ta 5.24 -5.42 10.60; Ta -4.20 6.36 10.65; Si 9.45 -2.91 -8.98; Si -7.51 3.47 -10.59; Ta -8.25 3.42 10.53; Ni -9.25 2.02 -10.50; Ta -7.22 6.08 10.58; Ni 8.55 -4.15 -10.59; Ta 9.25 -2.49 10.55"}, "run_times": ["relaxations with the learned potential PET-MAD, which propose the guest's sites, 3 runs (96 to 277 atoms): 39 to 838 s each on 16 vCPUs (AMD EPYC, Intel Xeon).", "r²SCAN relaxation, 2 runs (96 atoms): 144 to 272 s each on 8 vCPUs (AMD EPYC, Intel Xeon).", "r²SCAN single point, with a search for lower electronic states, in the DFT code, 2 runs (96 atoms): 496 to 654 s each on 8 vCPUs (AMD EPYC, Intel Xeon).", "PBEsol stresses of the perfect crystal, for its lattice, in the DFT code (8 atoms): 54 s on 16 vCPUs (AMD EPYC).", "PBEsol single point, with a search for lower electronic states, in the DFT code, 2 runs (96 atoms): 285 to 303 s each on 8 vCPUs (AMD EPYC, Intel Xeon).", "RPBE stresses of the perfect crystal, for its lattice, in the DFT code (8 atoms): 49 s on 16 vCPUs (AMD EPYC).", "RPBE single point, with a search for lower electronic states, in the DFT code, 2 runs (96 atoms): 293 to 296 s each on 8 vCPUs (AMD EPYC, Intel Xeon).", "r²SCAN relaxation, 11 runs (277 atoms): 623 to 1,099 s each on 16 vCPUs (AMD EPYC, Intel Xeon, Intel Xeon 6975P-C).", "r²SCAN relaxation, 11 runs (277 atoms): 22 to 47 s each on one H100.", "r²SCAN single point, with a search for lower electronic states, in the DFT code, 2 runs (277 atoms): 90 to 620 s each on one H200.", "r²SCAN single point, with a search for lower electronic states, in the DFT code, 10 runs (277 atoms): 88 to 640 s each on one H100.", "PBEsol single point, with a search for lower electronic states, in the DFT code, 4 runs (277 atoms): 44 to 92 s each on one H100.", "PBEsol single point, with a search for lower electronic states, in the DFT code, 2 runs (277 atoms): 42 to 70 s each on one H200.", "RPBE single point, with a search for lower electronic states, in the DFT code, 4 runs (277 atoms): 50 to 95 s each on one H100.", "RPBE single point, with a search for lower electronic states, in the DFT code, 2 runs (277 atoms): 54 to 83 s each on one H200.", "r²SCAN relaxation (277 atoms): 28 s on one H200."]}